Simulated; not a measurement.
{"formula": "ZrO2", "space_group": "P4_2/nmc", "property": "point defect", "of": {"defect": "O vacancy"}, "method": {"name": "DD-RSH-CAM supercell at one k-point, with the atoms relaxed from where r²SCAN left them after a search in PBEsol, and corrected for its size, with r²SCAN's changes of energy in a larger supercell of 144 atoms", "program": "VASP 6.6.1, with our DFT code for the band gap and the permittivities, and pydefect 0.10.1 for the correction", "known_error": "Seven anion vacancies' levels were 0.2 eV from measured ones on average; those tests had no larger supercell and no relaxation in the hybrid."}, "notes": ["Charges from +2 to 0 were calculated, in a supercell of 60 atoms whose images lie 9.6 Å apart. There, at one mean-value k-point, away from Γ, VASP relaxed six defect structures with PBEsol, and then, with r²SCAN, the best at each charge that the defect held. A relaxation stops, often at its first step in the second functional, once it is predicted to gain under 4 meV more in the first or 8 meV in the second, and that gain is counted. One that runs out of steps may have up to 50 meV left. The size correction (after Kumagai and Oba) uses a static permittivity of 18 to 75 by axis.", "The remaining notes are on the crystal's structure and ground state.", "The gap in r²SCAN is typically 20 to 30% too narrow, by our tests."], "caution": "Some of these results are doubtful; see the notes after them.", "values": {"host_band_gap_eV": 6.66, "stable_charges": [2, 0], "further_charges_may_be_stable": true, "transition_levels": [{"charges": "+2/0", "above_valence_band_eV": 5.09, "below_conduction_band_eV": 1.57}]}, "structure": {"origin_choice": 2, "cell": {"a": 3.601, "c": 5.228}, "sites": [["Zr", "2a", 0.75, 0.25, 0.75], ["O", "4d", 0.25, 0.25, 0.0532]], "relaxed_in": "r²SCAN", "starting_structure": "a calculated one from the Materials Project"}, "ground_state": {"method": "r²SCAN", "program": "our DFT code", "energy_above_hull_meV_per_atom": 27, "magnetic_order": "none"}, "notes_on_the_results": {"notes": ["VASP then relaxed the perfect cell and three of the defect's structures in DD-RSH-CAM, on the same lattice. The perfect cell's atoms moved by up to 0.02 Å, which gained 0.04 eV, and the defect's structures were given the same moves beforehand. The valence-band top is the perfect cell's highest level, moved by r²SCAN's step from its k-point to the true top. The gap of 6.66 eV is DD-RSH-CAM's by our DFT code on r²SCAN's structure, plus the 0.04 eV by which relaxing widened it at the cell's k-point. DD-RSH-CAM's share of exact exchange falls from 100% at short range to 20% at long range, which is the inverse of the crystal's electronic permittivity, and is half way between at 0.3 Å. Where a band edge is made of d levels whose shell isn't full, DD-RSH-CAM's gap can be far too wide: by 1 to 3 eV in the monoxides from MnO to NiO (Liu et al., 2020, J. Phys.: Condens. Matter 32, 015502). In our tests it is 0.7 eV too wide in TiO₂, whose shell is empty, and in LiCoO₂, whose cobalt has no moment, it is 6.5 eV where HSE06 gives 4.2.", "With r²SCAN, VASP also relaxed the states that are stable or nearly so in a larger supercell, of 144 atoms whose images lie 12.7 Å apart, and corrected them likewise. That changed their energies by −0.14 eV at +2, −0.05 eV at +1 and −0.05 eV at 0. DD-RSH-CAM wasn't run in that cell, and its energies at those charges are given the same changes.", "As the Fermi level rises through the gap, the defect's charge goes from +2 to 0. (+2/0) lies 5.09 eV above the valence-band top and 1.57 eV below the conduction-band bottom. It takes more than one electron at once, but there the charge +1 lies 0.07 eV higher, so near that a negative U isn't shown. No negative state was found to be stable in the gap.", "Counting from the valence-band top, the study from r²SCAN's energies, in HSE06's gap of 5.7 eV, has (+2/0) at 4.48 eV. That puts (+2/0) 1.22 eV below HSE06's conduction-band bottom.", "At a charge of +2, its 4 nearest Zr (at first 2.06 to 2.41 Å away) move about 0.2 Å outwards. At a charge of 0, its 4 nearest Zr (at first 2.06 to 2.41 Å away) move by under 0.05 Å on average.", "The defect's own relaxation in DD-RSH-CAM gained 0.02 eV at +2, 0.01 eV at +1 and 0.01 eV at 0.", "The following capture's numbers are only for information, and aren't settled, since one of its two states isn't counted as stable. At a charge of 0 the defect can capture a hole from the valence-band top, which frees 5.02 eV. The atoms then move, by 3.0 amu^½ Å in mass-weighted distance, and give 1.16 eV to phonons, so the emission peaks at 3.85 eV. Of that relaxation, 0.40 eV is the correction for the cell's size, mostly for the ions' polarisation beyond it. The motion and its forces are only those within the cell. By the forces that set off that motion, the phonons' mean energy is 51 meV, and so the Huang–Rhys factor is 23. That makes the band 0.57 eV wide at half its height in the cold, and 0.66 eV at 300 K. The two states' parabolas cross 3.2 eV up, which is the classical barrier to capture without light. Any error in DD-RSH-CAM's gap passes into these energies. This capture is at the level (+1/0), 5.02 eV above the valence-band top and 1.64 eV below the conduction-band bottom. That isn't among the levels above, since the state at a charge of +1 misses being stable by 0.07 eV where it comes nearest. In that state, with one unpaired electron and 61% of the atoms' spin on two Zr, its 4 nearest Zr (at first 2.06 to 2.41 Å away) move about 0.1 Å outwards.", "No run was made at a negative charge, since the search stops where PBEsol shows no level of the defect's own for more electrons, so such a state isn't ruled out.", "The remaining notes are on the crystal's structure and ground state.", "The crystal lies 27 meV per atom above another structure of this formula, a measured one (COD 2300296) in space group P2_1/c."]}, "run_times": {"this_property": ["Our DFT code, r²SCAN DFPT permittivity and Born charges with their ground state (6 atoms, 150 k-points, further k-points of its own for the field's response): 7 s on 4 vCPUs (AMD EPYC).", "Our DFT code, RPA@r²SCAN dielectric matrix at one q-point with its ground state (6 atoms, 8 k-points, 609 empty bands, 150 eV screening cutoff): 5 s on 4 vCPUs (AMD EPYC).", "Our DFT code, DD-RSH-CAM single point (6 atoms, 72 k-points): 10 s on 16 vCPUs (AMD EPYC).", "Our DFT code, DD-RSH-CAM's screened stand-in single point with band energies (6 atoms, 72 k-points, bands at 4 k-points): 15 s on 16 vCPUs (AMD EPYC).", "Our DFT code, r²SCAN single point (6 atoms, 150 k-points): 6 s on 4 vCPUs (Intel Xeon).", "Our DFT code, HSE06 single point with band energies (6 atoms, 72 k-points, bands at 4 k-points): 11 s on 16 vCPUs (AMD EPYC).", "Our DFT code, r²SCAN single point with band energies (6 atoms, 256 k-points, bands at 4 k-points): 9 s on 4 vCPUs (Intel Xeon).", "Our DFT code, r²SCAN DFPT Γ-point phonons, permittivity and Born charges with their ground state (6 atoms, 150 k-points, further k-points of its own for the field's response): 19 s on 4 vCPUs (AMD EPYC).", "pydefect, finite-size charge corrections, 12 runs: 2 to 3 s each on 4 vCPUs, summing to 28 s.", "Its runs, timed or not, include those on the perfect crystal, and the semilocal search for the defect's structures."]}}